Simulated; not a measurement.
{"formula": "CaCu3MnTi3O12", "space_group": "Im-3", "property": "random alloy", "of": {"alloy": "CaCu3(Mn1-xTix)4O12", "x": 0.75}, "method": {"name": "r²SCAN+U (U = 1.7 eV on Mn and 1.4 eV on Ti) on a special quasirandom cell of 80 atoms, at 0 K and without the entropy of mixing; the gap is HSE06's without spin–orbit coupling, from that cell's highest filled level to its lowest empty one", "program": "The DFT code, and icet 4.0 for the arrangement", "known_error": "In our tests on 44 magnetic insulators of 3d metals, HSE06 missed the measured gap, mostly an edge of absorption, by 0.7 eV on average, and was usually too wide."}, "notes": ["The gap is that of one small arrangement, whose outermost levels may lie on a few atoms, so it can differ in a larger cell.", "In our tests two codes' mixing energies differed by up to 1.3 meV per atom, which here would be 0.03 eV in the interaction parameter.", "HSE06 can hold up the moments of an open d shell, and open a false gap in a compound that is really a metal, or make a real gap far too wide.", "r²SCAN+U can choose the wrong magnetic order for an end member, or give one to a crystal that really has none.", "The cell holds only 4 Mn atoms, so it is a rough stand-in for a random alloy.", "The distances are means over each shared site's 6 nearest atoms.", "The TiO₂ on the hull lies 8 meV per atom below its usual form, which is in space group P4_2/mnm (COD 9001681).", "r²SCAN binds monovalent Cu in oxides too weakly against divalent Cu and the metal, by about 0.1 eV for each Cu atom in our test against measurement. So it makes Cu₂O unstable against CuO and Cu, though the real one is stable."], "structure": {"cell": {"a": 7.345}, "sites": [["Ca", "2a", 0, 0, 0], ["Cu", "6b", 0, 0.5, 0.5], [{"Mn": 0.25, "Ti": 0.75}, "8c", 0.25, 0.25, 0.25], ["O", "24g", 0, 0.1788, 0.3029]], "relaxed_in": "r²SCAN+U", "starting_structure": "one between the relaxed CaCu3Mn4O12 and CaCu3Ti4O12, both begun in the structure of CaCu3Mn4O12, which is a measured one from the Crystallography Open Database"}, "values": {"band_gap_eV": 2.2, "mixing_energy_meV_per_atom": -0.9, "interaction_parameter_eV_per_shared_site": -0.024, "formation_energy_eV_per_atom": -2.379, "net_spin_moment_μB_per_atom": 0.0, "mean_sizes_of_spin_moments_in_atomic_spheres_μB": {"Cu": 0.65, "Mn": 2.57, "O": 0.07}, "density_g_per_cm3": 5.21, "volume_Å3_per_atom": 9.91, "volume_above_vegards_law_percent": 0.0, "mean_nearest_neighbour_distances_Å": {"Mn–O": 1.91, "Ti–O": 1.96}}, "ground_state": {"method": "r²SCAN+U", "program": "dft", "energy_above_hull_meV_per_atom": 10}, "notes_on_the_results": {"notes": ["Among measured and predicted phases the hull is of TiO2 (I4_1/amd), CuO (C2/c), Ca2Mn3O8 (C2/m) and CaTi2O5 (Pbam), and lies 11 meV per atom below the end members in this structure, from which the mixing energy is taken.", "The cell's spins were started in the ferrimagnetic order that was found for CaCu3Mn4O12, with its ions' orbitals filled as in the end members. Another cell, which was started in CaCu3Ti4O12's order, gave a mixing energy of 2.6 meV per atom, at x = 0.75. No other start was tried, so a lower state may exist, and a real alloy's spins may be disordered. The mixing energy is taken from each end member's own lowest state, which for CaCu3Ti4O12 is antiferromagnetic.", "Of its spins, 4 of the 4 on Mn ended against the net moment, and none had turned over.", "The structure is the supercell's average, in CaCu3Mn4O12's symmetry, and the atoms lie up to 0.07 Å from its sites. A learned potential took the relaxation's first steps, and DFT finished it.", "The formation energy is relative to fcc Ca, fcc Cu, Mn's fitted energy, Ti's fitted energy and O₂'s fitted energy."]}, "run_times": {"this_property": ["r²SCAN+U single point, 13 runs (20 atoms): from 7 s (3×3×3 k-mesh, spin-polarised, light settings) to 49 s (4×4×4 k-mesh, spin-polarised) on 4 vCPUs (AMD EPYC), summing to 4.6 min.", "r²SCAN+U single point, 14 runs (spin-polarised): from 12 s (20 atoms, 6×6×6 k-mesh, light settings) to 51 s (40 atoms, 108 k-points, light settings) on 16 vCPUs (AMD EPYC), summing to 5.8 min.", "r²SCAN+U search for the lowest filling of the orbitals, 2 runs (20 atoms, 3×3×3 k-mesh, spin-polarised, light settings): 10 to 21 s each on 4 vCPUs (AMD EPYC).", "r²SCAN+U relaxation, 3 runs (spin-polarised): from 15 s (20 atoms, 6×6×6 k-mesh, 6 steps) to 50 s (40 atoms, 54 k-points, 8 steps) on 16 vCPUs (AMD EPYC), summing to 84 s.", "r²SCAN+U single point, 2 runs (20 atoms, 3×3×3 k-mesh, spin-polarised, light settings): 15 to 16 s each on 4 vCPUs (AMD EPYC).", "r²SCAN+U single point with band energies, 3 runs (20 atoms, 8×8×8 k-mesh, spin-polarised): from 11 s (bands at 14 k-points) to 17 s (bands at 91 k-points) on 16 vCPUs (AMD EPYC), summing to 41 s.", "The learned potential PET-MAD, first guess at the structure, which DFT may not use (20 atoms): 12 s on 4 vCPUs (AMD EPYC).", "r²SCAN+U single point, 5 runs (20 atoms): from 8 s (5×5×5 k-mesh, light settings) to 22 s (6×6×6 k-mesh, spin-polarised) on 4 vCPUs (AMD EPYC), summing to 70 s.", "r²SCAN+U single point, 6 runs (spin-polarised): from 8 s (20 atoms, 5×5×5 k-mesh, light settings) to 10 min (80 atoms, 5×5×5 k-mesh) on 16 vCPUs (AMD EPYC), summing to 20 min.", "r²SCAN+U relaxation, 3 runs (spin-polarised, 5 steps): from 12 s (20 atoms, 5×5×5 k-mesh) to 9.5 min (80 atoms, 60 k-points) on 16 vCPUs (AMD EPYC), summing to 17 min.", "r²SCAN+U single point with band energies, 5 runs (spin-polarised): from 25 s (40 atoms, 108 k-points, bands at 10 k-points) to 17 min (80 atoms, 5×5×5 k-mesh, bands at 77 k-points) on 16 vCPUs (AMD EPYC), summing to 45 min.", "The learned potential PET-OMat, relaxations of the shaken end members, with the choice of their supercell, 2 runs (80 atoms): 29 to 34 s each on 4 vCPUs (AMD EPYC).", "icet and the learned potential PET-OMat, search for a special quasirandom structure, and its relaxation to start DFT from, 2 runs (80 atoms): 37 to 41 s each on 4 vCPUs (AMD EPYC).", "HSE06 single point (80 atoms, 8 k-points, spin-polarised): 2.3 min on 32 vCPUs (AMD EPYC).", "Together these used 26 vCPU-hours.", "Its runs, timed or not, include those on its pure end members."]}}